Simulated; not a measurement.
{"property": "adsorption energy beyond DFT", "adsorbate": "SiCl4", "adsorbate_name": "silicon tetrachloride", "adsorbate_formula": "Cl4Si", "surface": "Ru(0001), with a quarter layer of O in hcp hollows (2×2)", "series": ["Adsorption of the chlorosilanes on Ru(0001), with a quarter layer of O in hcp hollows (2×2), changing the number of Cl", "Adsorption of the methylchlorosilanes on Ru(0001), with a quarter layer of O in hcp hollows (2×2), changing the number of Cl", "Adsorption of the compounds SiX4 on Ru(0001), with a quarter layer of O in hcp hollows (2×2), changing the ligands", "Adsorption of the compounds MCl4 on Ru(0001), with a quarter layer of O in hcp hollows (2×2), changing the central atom M", "Adsorption of SiCl4 on metals with adsorbed O, changing the metal, with its usual cover of O", "Adsorption of SiCl4 on the metals, nitrides and oxides that meet in selective deposition, changing the surface", "Adsorption of SiCl4 on Ru(0001), changing how the surface is ended"], "definition": "The energy of the slab with one adsorbate, less those of the relaxed clean slab and the free adsorbate, so that a negative one means binding. It has no zero-point, thermal or spin–orbit term.", "slab": "The slab was cut from the bulk crystal, with 4 atomic layers. The lowest 2 are held at the bulk's places. Its cell has 64 Ru and 4 O, and one adsorbate on one side, which is 0.99 per nm².", "structures": "A value beyond DFT is from single points on r²SCAN+rVV10's lattice and structures, and not at its own minimum. The structure with the adsorbate is the lowest found in which it stays whole, from poses that learned potentials proposed. 1 of its Cl is bonded to 1 Ru of the surface.", "methods": {"RPA": "Exact exchange and the RPA's correlation on PBEsol's orbitals, with PAW, cutoffs of 570 eV for the orbitals and 200 eV for the response, and the DFT code's own corrections for that cutoff and for the mesh. It takes the whole slab, without spin, in a cell 26 Å high, with a shifted 2×2 mesh, and the free adsorbate in a box. The slab has Fermi–Dirac smearing of 0.1 eV.", "the functionals": "Plane-wave PAW DFT, with a dipole correction and Gaussian smearing of 0.2 eV, extrapolated to none. r²SCAN+rVV10 relaxed the slabs at a cutoff of 570 eV with a shifted 2×2 mesh, and their energies are single points with a shifted 3×3 mesh. rev-vdW-DF2 and vdW-DF2 each relaxed the lowest structure and its references again, with no search of its own (so a looser form may be lower in it) and with the slab scaled to its own lattice, at 510 eV (570 for vdW-DF2). The free adsorbate is in a box, at Γ with 0.01 eV of smearing. The DFT code's cutoffs are the middle of a smooth edge, and its single points have its search for lower electronic states. The slab's runs have no spin."}, "known_errors": {"beyond DFT": "This sort of face and adsorbate is unchecked against measurements. Against 16 measured energies of NH₃ and small organic molecules on Cu, Ag, Au and Pt, RPA erred by 0.12 eV (18%) on average, and missed our marks for changes between like cases; r²SCAN+rVV10 erred by 0.22 eV (31%) in the same cases. In tests of convergence alone, a finer mesh or a higher response cutoff moved the RPA by 0.01 eV (1%) on average.", "the functionals": "This sort of face wasn't checked against measurements. On others r²SCAN+rVV10 mostly bound small adsorbates too strongly, with mean errors of 23% for atoms, radicals and CO on bare metals, 31% for other molecules there and 41% on bare conducting compounds. Against the RPA on its own structures, on Cu, Ru, Mo and TiN, r²SCAN+rVV10 bound molecules more strongly by 0.42 eV on average (44%, in 38 cases), and atoms and radicals by 0.45 eV (12%, in 17). rev-vdW-DF2 did so by 21% and 13%. In 70 random cases, two searches that were at least as thorough as this one differed by over 0.05 eV in five (by up to 1.2 eV, or about 50%), and in a sixth only one of them found a minimum with the molecule whole. So a lower structure is missed in a few per cent or more. In 25 cases, 1.3 to 2 times the area moved the energy by 0.02 eV on average (1%), and 0.19 at most. On ten metallic faces two more held layers moved CO's and O's energies by 0.06 eV on average (2%), and by 0.13 at most."}, "notes": ["In r²SCAN+rVV10 the search also met a lower product of a reaction, so the whole adsorbate is at best metastable."], "adsorption_energy_eV": {"RPA": -0.55, "r²SCAN+rVV10": -0.79, "rev-vdW-DF2": -0.62, "vdW-DF2": -0.48}, "agreement": "All the methods agree on the sign.", "structure": {"about": "In Å, from the slab's nearest atom, with z along the outward normal.", "cell_ang": [[10.788, 0.0, 0.0], [-5.394, 9.343, 0.0], [0.0, 0.0, 28.0]], "adsorbate": ["Si 0.05 1.28 3.98", "Cl 0.08 0.37 5.78", "Cl -1.62 2.39 3.80", "Cl 1.74 2.36 3.73", "Cl 0.01 -0.27 2.60"], "nearest_atoms_of_the_slab": ["Ru 0.00 0.00 0.00", "O 0.01 3.10 1.17", "O 2.70 -1.57 1.18", "O -2.69 -1.57 1.18", "Ru 1.28 -2.40 0.04", "Ru -1.27 -2.40 0.05", "Ru 1.44 2.29 0.04", "Ru 2.71 0.08 0.04", "Ru -2.71 0.08 0.04", "Ru -1.43 2.29 0.04"]}, "run_times": ["the RPA on PBEsol's orbitals, in the DFT code (73 atoms): 265 s on one H100.", "the RPA on PBEsol's orbitals, in the DFT code (68 atoms): 215 s on one H200.", "the RPA on PBEsol's orbitals, for the free adsorbate, in the DFT code (5 atoms): 21 s on one H100."]}